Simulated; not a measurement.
{"formula": "TaRu3Ga2", "space_group": "P4/mmm", "property": "optical response and colour of a metal", "method": {"name": "r²SCAN", "program": "dft", "known_error": "In our tests on 21 metals, its reflectance near 633 nm missed the measured one by 4 percentage points in the median, but by 19 to 28 in copper, TiN and AuAl₂, and in an earlier test by 38 in VN."}, "notes": ["The spectrum is that of independent particles, without local fields or spin–orbit coupling. The free electrons' damping isn't calculated, but taken as 0.1 eV. The transitions between bands are smeared by 0.1 eV, and their lifetimes, which would smooth peaks and dips, are left out.", "A reflectance is a flat surface's at normal incidence, and the colour is that of its mirror reflection in daylight. They and ε are means over polarisations. The film is free-standing and has that mean ε, and the sunlight is AM1.5G. The sphere is far smaller than the wavelength, and a value for a range is a mean over photon energy.", "The lowest plasmon is taken as the first energy at which ε₁ rises through zero with an ε₂ under 2, or under 5 if that zero is sharp. The strongest peak of energy loss can lie far higher. Over 8 eV ε₁ often grazes zero, so the plasmon can be many eV wide, and another zero could have counted. Its energy hasn't been tested against measurement."], "structure": {"cell": {"a": 3.092, "c": 8.967}, "sites": [["Ta", "1a", 0, 0, 0], ["Ru", "1d", 0.5, 0.5, 0.5], ["Ru", "2h", 0.5, 0.5, 0.1704], ["Ga", "2g", 0, 0, 0.3421]], "relaxed_in": "r²SCAN", "starting_structure": "a calculated one from the Alexandria database"}, "values": {"unscreened_plasma_energy_of_free_electrons_eV": 4.65, "least_unscreened_plasma_energy_over_polarisations_eV": 4.1, "polarisation_of_plasmon_and_onset": "across c", "lowest_plasmon_eV": 22.49, "interband_onset_eV": null, "reflectance_percent": {"450 nm": 51, "550 nm": 50, "633 nm": 48, "650 nm": 48}, "permittivity_at_633_nm": {"ε1": 16, "ε2": 19}, "interband_ε2": {"0.5 eV": 21, "0.75 eV": 8.8, "1 eV": 8.1, "1.25 eV": 11, "1.5 eV": 11, "2 eV": 19, "3 eV": 23, "5 eV": 13}, "colour_CIELAB": {"L*": 76, "a*": 0, "b*": -2, "C*": 2}, "sunlight_absorbed_by_an_opaque_piece_percent": 50, "daylight_through_a_10_nm_film_percent": 20, "width_of_hyperbolic_range_eV": 0.0, "absorption_of_a_small_sphere_in_water_um2_per_um3": {"400 to 700 nm": 8.0, "700 to 1350 nm": 5.3}, "mean_interband_ε2_from_800_to_2500_nm": 11}, "ground_state": {"method": "r²SCAN", "program": "dft", "energy_above_hull_meV_per_atom": 66, "magnetic_order": "none"}, "notes_on_the_results": {"notes": ["The free electrons' plasma energy is 4.65 eV (4.9 across c and 4.1 along c). The plasmon is given for light polarised across c, where the crystal conducts best. That polarisation's ε₁ first rises through zero at 0.99 eV, but with an ε₂ of 10 that is too damped to count as a plasmon. The lowest zero that is sharp, or has little loss, is the plasmon at 22.49 eV.", "Up to 8 eV, the mean ε₂ of the transitions between bands has a local peak of 23 at 2.6 eV. For light polarised across c, the ε₂ of the transitions between bands is already over 1 at 0.3 eV, the lowest energy that is looked at, so no onset is given. A clear window, in which it stays under 1 just above the plasmon, is looked for only where the plasmon lies under 5 eV.", "At 633 nm, depending on the polarisation, it reflects 49% across c and 46% along c, a contrast of 4 points by the unrounded values.", "Between 0.5 and 5 eV, a small sphere of it in water absorbs with its most prominent peak at 0.93 eV, where its cross-section for each volume is 10 μm² per μm³ and ε is −4.4 + 8.8i for the polarisation that absorbs most. By 5 eV that cross-section has risen further, to 40. The sphere's plasmon needs ε₁ near −3.5 and a small ε₂.", "From 3.35 eV to 4.30 eV, ε₁ is negative for one polarisation and positive for another, and that is the widest of several such stretches. But to count as hyperbolic it has to be larger in size than ε₂ in both, and no such range is 0.05 eV wide. Within that stretch it comes nearest at 3.92 eV, where ε is −2.5 + 15i across c and 5.0 + 17i along c."]}, "run_times": {"this_property": ["r²SCAN single point with independent-particle optics (6 atoms, 726 k-points, 363-point k-mesh for the optics, 91 bands, k·p interpolation between the k-points): 48 s on 4 vCPUs (AMD EPYC)."]}}